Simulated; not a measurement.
{"material": "amorphous SiO₂/largely crystalline HfO₂ with an oxide layer of 75% Al and 25% V", "family": "dipole layers between amorphous silica and largely crystalline hafnia", "design": {"dopant": "V", "codopant": "Al", "share": 75}, "added_cations_1e14_per_cm2": {"Al": 5.44, "V": 1.81}, "method": "Learned potentials made this structure. NEP89 quenched the two films, and PET-MAD relaxed them, and then, with every mass set to 25 u, melted the middle of the stack at 5000 K, held it at 3200 K for 4.5 ps, cooled it to 1400 K in 9 ps and then to 100 K, and relaxed it. r²SCAN at 500 eV (PAW, Γ point, dipole correction) then relaxed it for up to 12 steps, towards 0.12 eV/Å. Atoms tagged 0 stayed where the potentials put them, and those tagged 2 moved as one body. The undoped stacks' and crystalline oxides' values were calculated beforehand in the DFT code, with the same PAW files. A threshold shift is the vacuum step of a blank, which is the same stack with a layer of HfO₂, less this stack's.", "check_against_measurements": "This method missed its check: for six elements, differences between mean shifts were 0.32 V off, where 0.25 was allowed and predicting no change gives 0.44. That supports a large change's direction, and not its size. The other quantities are unchecked. Measured with Al alone, in other stacks: +40 mV for each 10¹⁴/cm² (Suarez-Segovia et al., IEEE Electron Device Letters), and +0.12 V for 0.56 nm of its oxide (Zheng et al., IEEE Transactions on Electron Devices, 2022). No measured shift was compared for V.", "limits": "There is no silicon channel, gate metal or fixed charge, and the layer was put at the interface by hand. The potentials have no explicit long-range electrostatics. PET-MAD's energies favour large dipoles more than r²SCAN's do, so it probably exaggerates differences between layers. The slab's free faces can set its gap. The melt's height is fixed by an assumed volume for each oxide, which the added thickness mostly repeats.", "note": "This is one small glass. Its step scatters from glass to glass by 0.6 to 1.2 V, depending on the layer, so only the mean of many is a prediction. A state's shares are as the DFT code divides it among the atoms, and another division would give other shares.", "zero_of_the_shifts": "The blank only adds HfO₂ to HfO₂, which should shift nothing, yet its vacuum step lies 0.26 ± 0.05 V from that of the stack with no layer, for an unknown cause. So the zero of these shifts is unsure by about that much, and those from the blank were mostly more negative than the measured ones.", "threshold_shift_of_all_cells_V": {"mean": 0.284, "standard_error": 0.077, "cells": 127, "mean_from_the_stack_with_no_layer": 0.555}, "r2SCAN": {"vacuum_step_hafnia_less_silica_eV": -1.451, "slab_gap_eV": 1.666, "highest_filled_state_shares": {"O": 0.95, "Si": 0.0, "Hf": 0.05, "Al": 0.0, "V": 0.0}, "lowest_empty_state_shares": {"O": 0.24, "Si": 0.0, "Hf": 0.0, "Al": 0.02, "V": 0.74}, "threshold_shift_V": -0.134, "largest_force_left_eV_per_angstrom": 0.778, "dopants": {"Al": {"effective_coordination_number": 4.2, "oxygen_bond_angstrom": 1.8, "share_of_its_oxygens_on_Si": 0.4, "share_of_its_oxygens_on_Hf": 0.35}, "V": {"effective_coordination_number": 3.53, "oxygen_bond_angstrom": 1.689, "share_of_its_oxygens_on_Si": 0.12, "share_of_its_oxygens_on_Hf": 0.25}}, "Si_O_Si_bridges": 43, "oxygens_on_one_Si": 10, "O_O_bonds": 0}, "structure_from_the_learned_potentials": {"cell_angstrom": [10.5, 10.5, 29.0], "elements": "O O Si O O O O Si O O O Si O O O Si O Si Si O O O O O O O Si O Si Si O O O Si O O Si O Si O Si O O O O Si O O Si O Si O O O O Si O O Si O O Si Si O O Si Si O Si Si O O O Hf O Hf O Hf Hf Hf Hf Hf O O O O O Hf O O O O O O O Hf O Hf O Hf O Hf O O Hf O Hf O Hf O O O Hf O O O O Hf O O O O O Hf O Hf Hf O O O Hf O Hf O O O O Hf O Hf O O O O Al O V Al O O O O O O O Al Al V O O Al O O O O Al", "tags": "0111011001111001111101001101100101010000011001100000110001111011000011011112221212222212111212112221222111221211112221221212112112111111222221211111111111111111111111", "positions_angstrom": [[8.967, 6.445, 8.361], [1.783, 8.718, 14.347], [1.351, 1.961, 11.173], [5.095, 6.775, 9.907], [9.405, 0.626, 8.247], [6.648, 5.056, 11.118], [9.243, 4.854, 10.503], [9.169, 3.607, 6.492], [5.308, 5.463, 5.534], [0.137, 2.943, 16.052], [7.456, 8.795, 14.419], [6.316, 6.677, 10.98], [3.161, 7.735, 12.343], [7.286, 8.563, 8.125], [1.901, 3.538, 7.774], [0.596, 8.792, 13.191], [8.186, 0.51, 10.473], [2.004, 4.311, 9.18], [9.569, 0.081, 9.74], [2.776, 9.321, 9.788], [4.008, 9.13, 7.614], [3.58, 4.744, 9.365], [6.119, 5.39, 7.966], [0.86, 5.498, 9.034], [4.256, 10.006, 11.642], [7.525, 0.482, 12.933], [3.455, 10.267, 8.609], [8.011, 2.822, 11.728], [2.909, 9.088, 11.41], [6.698, 5.622, 6.414], [3.082, 10.198, 5.452], [0.332, 0.893, 10.409], [2.336, 0.606, 7.786], [8.304, 10.106, 14.043], [7.866, 4.524, 6.067], [9.82, 9.71, 13.539], [9.377, 0.523, 6.62], [7.292, 7.122, 6.058], [1.704, 3.716, 6.172], [3.676, 7.601, 5.318], [1.979, 0.696, 6.191], [1.4, 9.47, 11.936], [6.008, 7.293, 12.391], [3.804, 6.419, 7.498], [4.608, 0.813, 9.132], [2.502, 6.231, 16.424], [5.806, 1.608, 11.256], [8.884, 2.026, 6.168], [8.414, 7.812, 9.036], [9.402, 3.874, 8.077], [4.685, 5.792, 8.689], [0.396, 0.261, 6.043], [1.396, 3.378, 10.348], [0.853, 2.226, 12.677], [2.661, 4.949, 5.609], [9.754, 5.168, 8.982], [0.123, 4.007, 5.81], [0.468, 4.479, 14.204], [7.368, 1.329, 11.593], [2.846, 6.38, 14.831], [7.653, 7.367, 10.389], [7.172, 8.71, 6.491], [8.061, 4.396, 11.496], [2.956, 1.581, 11.088], [8.358, 9.813, 6.122], [4.127, 9.036, 5.997], [3.829, 6.07, 5.915], [2.122, 2.226, 5.615], [3.116, 7.794, 14.011], [4.421, 0.921, 10.817], [5.762, 9.239, 5.825], [9.543, 8.926, 9.536], [0.357, 1.742, 19.874], [7.49, 3.245, 18.269], [1.67, 1.529, 17.734], [3.958, 9.444, 22.147], [0.457, 5.563, 23.627], [2.206, 1.608, 23.25], [4.036, 8.613, 18.259], [7.454, 4.2, 22.157], [5.62, 5.973, 19.524], [2.207, 6.86, 23.255], [9.197, 5.611, 21.675], [7.459, 8.008, 23.682], [9.194, 0.36, 21.664], [0.456, 8.006, 23.678], [3.988, 9.798, 19.998], [0.456, 4.197, 22.152], [7.464, 1.786, 19.802], [0.275, 9.639, 19.899], [3.705, 0.046, 16.302], [5.709, 8.33, 21.866], [8.906, 9.831, 17.98], [2.205, 5.61, 21.672], [0.724, 6.928, 19.395], [0.398, 8.533, 18.17], [7.454, 2.755, 23.679], [7.456, 9.446, 22.147], [9.203, 3.084, 21.863], [9.28, 5.847, 19.479], [9.206, 8.33, 21.863], [0.455, 9.445, 22.148], [7.451, 0.313, 23.621], [0.346, 4.486, 19.99], [7.395, 8.428, 18.467], [9.135, 1.817, 17.861], [9.202, 1.61, 23.249], [5.705, 3.084, 21.866], [2.199, 0.702, 19.586], [5.708, 5.612, 21.673], [3.875, 1.819, 19.432], [5.724, 7.364, 17.971], [0.419, 3.037, 18.287], [0.359, 9.97, 16.494], [3.958, 0.31, 23.62], [2.208, 3.081, 21.86], [0.457, 2.754, 23.672], [9.112, 0.595, 19.642], [5.704, 0.361, 21.662], [3.957, 8.005, 23.677], [7.699, 4.414, 19.929], [2.207, 8.331, 21.863], [7.447, 6.947, 19.843], [5.708, 6.859, 23.26], [2.39, 7.705, 17.148], [4.206, 3.446, 18.001], [5.704, 1.606, 23.25], [5.932, 4.598, 18.089], [3.8, 7.09, 19.612], [0.448, 0.313, 23.62], [5.657, 0.735, 19.504], [4.735, 1.328, 13.957], [2.286, 5.59, 19.517], [9.154, 7.358, 18.015], [3.534, 5.461, 17.408], [2.219, 3.799, 18.552], [7.453, 5.564, 23.637], [9.205, 6.861, 23.259], [3.953, 2.753, 23.679], [3.956, 4.197, 22.154], [2.203, 0.358, 21.667], [7.474, 9.696, 20.065], [3.956, 5.563, 23.629], [4.101, 4.543, 20.019], [9.401, 0.465, 16.682], [1.997, 1.406, 14.978], [7.6, 5.134, 14.764], [10.254, 4.682, 16.027], [5.772, 9.808, 18.114], [8.466, 0.597, 15.298], [8.465, 5.039, 12.995], [6.378, 6.237, 14.886], [1.039, 5.609, 16.7], [4.508, 8.358, 14.554], [9.14, 5.89, 15.221], [10.052, 5.788, 13.543], [0.884, 2.712, 14.363], [3.811, 1.452, 15.237], [2.222, 9.722, 18.232], [4.043, 2.954, 16.07], [1.93, 0.245, 16.542], [7.466, 3.892, 15.814], [5.857, 2.102, 17.942], [9.337, 4.493, 17.794], [0.085, 7.268, 12.936], [6.069, 7.859, 14.01]]}, "structure_after_r2SCAN": {"cell_angstrom": [10.5, 10.5, 29.0], "elements": "O O Si O O O O Si O O O Si O O O Si O Si Si O O O O O O O Si O Si Si O O O Si O O Si O Si O Si O O O O Si O O Si O Si O O O O Si O O Si O O Si Si O O Si Si O Si Si O O O Hf O Hf O Hf Hf Hf Hf Hf O O O O O Hf O O O O O O O Hf O Hf O Hf O Hf O O Hf O Hf O Hf O O O Hf O O O O Hf O O O O O Hf O Hf Hf O O O Hf O Hf O O O O Hf O Hf O O O O Al O V Al O O O O O O O Al Al V O O Al O O O O Al", "tags": "0111011001111001111101001101100101010000011001100000110001111011000011011112221212222212111212112221222111221211112221221212112112111111222221211111111111111111111111", "positions_angstrom": [[8.967, 6.445, 8.361], [1.86, 8.592, 14.294], [1.41, 1.915, 11.068], [5.114, 6.75, 9.937], [9.405, 0.626, 8.247], [6.681, 5.084, 11.184], [9.269, 4.86, 10.501], [9.169, 3.607, 6.492], [5.308, 5.463, 5.534], [0.267, 2.912, 15.631], [7.575, 8.956, 14.574], [6.34, 6.7, 11.016], [3.31, 7.79, 12.282], [7.286, 8.563, 8.125], [1.901, 3.538, 7.774], [0.71, 8.826, 13.129], [8.33, 0.51, 10.552], [2.009, 4.321, 9.166], [9.633, 0.054, 9.716], [2.835, 9.323, 9.803], [4.008, 9.13, 7.614], [3.581, 4.748, 9.362], [6.119, 5.39, 7.966], [0.86, 5.498, 9.034], [4.362, 10.077, 11.648], [7.6, 0.515, 12.986], [3.455, 10.267, 8.609], [8.075, 2.844, 11.756], [3.029, 9.158, 11.411], [6.698, 5.622, 6.414], [3.082, 10.198, 5.452], [0.473, 0.812, 10.279], [2.336, 0.606, 7.786], [8.469, 10.224, 14.105], [7.866, 4.524, 6.067], [9.917, 9.687, 13.524], [9.377, 0.523, 6.62], [7.292, 7.122, 6.058], [1.704, 3.716, 6.172], [3.676, 7.601, 5.318], [1.979, 0.696, 6.191], [1.572, 9.612, 11.993], [6.127, 7.36, 12.438], [3.804, 6.419, 7.498], [4.608, 0.813, 9.132], [2.905, 6.315, 16.284], [5.94, 1.59, 11.141], [8.884, 2.026, 6.168], [8.414, 7.812, 9.036], [9.402, 3.874, 8.077], [4.685, 5.792, 8.689], [0.396, 0.261, 6.043], [1.415, 3.364, 10.315], [0.803, 2.136, 12.538], [2.661, 4.949, 5.609], [9.754, 5.168, 8.982], [0.123, 4.007, 5.81], [0.806, 4.66, 13.947], [7.465, 1.338, 11.627], [3.168, 6.382, 14.684], [7.668, 7.38, 10.394], [7.172, 8.71, 6.491], [8.097, 4.406, 11.504], [3.038, 1.628, 11.078], [8.358, 9.813, 6.122], [4.127, 9.036, 5.997], [3.829, 6.07, 5.915], [2.122, 2.226, 5.615], [3.287, 7.839, 13.935], [4.507, 0.969, 10.788], [5.762, 9.239, 5.825], [9.572, 8.906, 9.508], [1.078, 2.161, 19.619], [8.116, 3.631, 18.102], [2.428, 2.061, 17.453], [4.659, 9.89, 21.876], [1.158, 6.009, 23.356], [2.906, 2.054, 22.979], [4.728, 8.971, 18.01], [8.155, 4.646, 21.886], [6.369, 6.378, 19.264], [2.908, 7.306, 22.984], [9.897, 6.056, 21.404], [8.159, 8.454, 23.411], [9.895, 0.806, 21.393], [1.157, 8.452, 23.407], [4.637, 10.158, 19.712], [1.157, 4.643, 21.881], [8.126, 2.192, 19.61], [1.094, 10.093, 19.571], [4.412, 0.747, 15.774], [6.41, 8.776, 21.595], [9.688, 10.281, 17.686], [2.906, 6.055, 21.401], [1.31, 7.372, 19.171], [1.057, 8.984, 17.799], [8.155, 3.201, 23.408], [8.157, 9.892, 21.876], [9.904, 3.53, 21.592], [9.947, 6.314, 19.18], [9.906, 8.776, 21.592], [1.156, 9.891, 21.878], [8.152, 0.759, 23.35], [0.949, 4.93, 19.718], [8.1, 8.885, 18.107], [9.785, 2.273, 17.735], [9.903, 2.056, 22.978], [6.405, 3.53, 21.595], [2.862, 1.057, 19.269], [6.408, 6.058, 21.402], [4.552, 2.173, 19.265], [6.419, 7.753, 17.69], [1.13, 3.519, 18.108], [1.068, 10.597, 16.145], [4.658, 0.756, 23.349], [2.909, 3.527, 21.589], [1.157, 3.199, 23.402], [9.817, 1.002, 19.359], [6.404, 0.807, 21.391], [4.658, 8.451, 23.406], [8.285, 4.911, 19.707], [2.907, 8.776, 21.592], [8.179, 7.44, 19.521], [6.409, 7.305, 22.989], [2.635, 7.814, 16.934], [4.844, 3.825, 17.893], [6.405, 2.052, 22.979], [6.566, 5.0, 17.847], [4.495, 7.511, 19.36], [1.149, 0.759, 23.349], [6.339, 1.115, 19.252], [5.358, 2.318, 13.614], [2.951, 6.076, 19.292], [9.85, 7.776, 17.636], [4.06, 5.841, 17.314], [2.92, 4.16, 18.623], [8.154, 6.009, 23.366], [9.906, 7.307, 22.988], [4.654, 3.199, 23.408], [4.657, 4.643, 21.883], [2.904, 0.804, 21.396], [8.162, 10.118, 19.749], [4.657, 6.009, 23.358], [4.835, 5.007, 19.787], [10.116, 1.13, 16.327], [2.633, 2.112, 14.665], [7.931, 5.32, 14.718], [10.634, 4.763, 15.764], [6.397, 10.194, 17.828], [8.819, 0.765, 15.268], [8.627, 5.106, 12.943], [6.676, 6.377, 14.915], [1.63, 5.301, 16.546], [4.636, 8.48, 14.54], [9.522, 6.046, 15.043], [10.258, 5.876, 13.297], [1.17, 2.897, 14.041], [4.437, 2.248, 14.892], [3.016, 10.146, 17.729], [4.655, 3.613, 15.908], [2.661, 0.824, 16.199], [7.918, 4.042, 15.719], [6.486, 2.494, 17.745], [9.877, 4.84, 17.544], [0.208, 7.358, 12.651], [6.237, 7.986, 14.043]]}, "run_times": ["melt and quench of 2 cells with the learned potential PET-MAD, 64 runs (166 atoms): 2,394 to 5,449 s each on 4 vCPUs (AMD EPYC, Intel Xeon).", "r²SCAN relaxation, 128 runs (166 atoms): 111 to 646 s each on 16 vCPUs (AMD EPYC, Intel Xeon).", "HSE06 single point, 4 runs (166 atoms): 408 to 1,117 s each on 16 vCPUs (AMD EPYC, Intel Xeon)."]}